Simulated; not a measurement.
{"formula": "BiPO4", "space_group": "P2_1/c", "property": "point defect", "of": {"defect": "Bi vacancy"}, "method": {"name": "r²SCAN supercell at one k-point, searched from several starting structures in PBEsol, corrected for its size, and set against HSE06's band edges", "program": "VASP 6.6.1, with our DFT code for the band edges and the permittivity, and pydefect 0.10.1 for the correction"}, "notes": ["Charges from +3 to −3 were calculated, in a supercell of 72 atoms whose images lie 9.5 Å apart. There, at one mean-value k-point, away from Γ, VASP relaxed 60 defect structures with PBEsol, and then, with r²SCAN, the best at each charge that the defect held. A relaxation stops, often at its first step in the second functional, once it is predicted to gain under 4 meV more in the first or 8 meV in the second, and that gain is counted. One that runs out of steps may have up to 50 meV left. The size correction (after Kumagai and Oba) uses a static permittivity of 21 to 72 by axis.", "The band edges are HSE06's, by our DFT code, 5.3 eV apart. Aligned by the mean electrostatic potential, HSE06's valence-band top lies 0.70 eV below r²SCAN's, and its conduction-band bottom 0.23 eV above r²SCAN's, whose gap is 4.40 eV with the supercell's settings. These values leave out spin–orbit coupling, which narrows the ground state's gap by 0.70 eV. Unless it is said below, a deep level stays put while those edges move, so its depth changes by that edge's shift.", "Only the nearest neighbours are listed, so longer bonds may be left out.", "The remaining notes are on the crystal's structure and ground state.", "With spin–orbit coupling a gap in r²SCAN is usually too narrow, so it needn't be nearer the real one than the gap without."], "caution": "Some of these results are doubtful; see the notes after them.", "values": {"stable_charges": null, "transition_levels": null, "formation_energy_with_fermi_level_at_valence_band_top_eV": null, "formation_energy_with_fermi_level_in_mid_gap_eV": null}, "structure": {"cell": {"a": 6.486, "b": 6.966, "c": 8.172, "beta": 126.43}, "sites": [["Bi", "4e", 0.1979, 0.1429, 0.2858], ["P", "4e", 0.315, 0.6623, 0.2018], ["O", "4e", 0.1418, 0.6577, 0.6233], ["O", "4e", 0.1814, 0.5067, 0.2393], ["O", "4e", 0.3542, 0.6014, 0.0376], ["O", "4e", 0.4072, 0.2042, 0.1155]], "relaxed_in": "r²SCAN", "starting_structure": "a calculated one from the Materials Project"}, "ground_state": {"method": "r²SCAN", "program": "our DFT code", "energy_above_hull_meV_per_atom": 0, "magnetic_order": "none"}, "notes_on_the_results": {"notes": ["The defect's levels aren't settled, since at a charge of +3 the whole cell rearranged. Started from the same rearrangement, the perfect supercell gains nothing that matters in PBEsol, so the rearrangement is the defect's own, and reaches too far for this cell.", "The study goes on without counting those runs of the defect, so none of the numbers below is settled. As the Fermi level rises through the gap, the defect's charge goes from +3 to +1, then −2, then −3. (+3/+1) isn't settled: at a charge of +2, its electron might trap itself in so polar a crystal, and no distortion that would trap it was calculated. Whatever that state's energy, the charges +3 and +1 cross 0.09 eV above the valence-band top and 5.24 eV below the conduction-band bottom. The charge of +1 may not be stable at all, since the state at a charge of +2 may lie lower. (+1/−2) isn't settled: it comes out 0.83 eV above the valence-band top and 4.49 eV below the conduction-band bottom, but would move towards the trapped hole's level by as much as that one is too deep, divided by its change of charge. The crossing (+1/−3) doesn't depend on that, and lies 1.01 eV above the valence-band top. (−2/−3) lies 1.52 eV above the valence-band top and 3.80 eV below the conduction-band bottom: its hole traps itself on a single O (one with 1 Bi and 1 P neighbours). That comes from the closed shell's own orbital, counted from the band edge, which avoids the self-interaction that spreads such a carrier. This level moves with that edge, so HSE06's shift is no part of its depth.", "At a charge of −3, its 8 nearest O (at first 2.37 to 2.70 Å away) move about 0.15 Å outwards. At a charge of +1, one O atom nearby moves 1.8 Å, and then has 2 O at 1.46 Å. At a charge of +3, one O atom nearby moves 2.0 Å towards the site, and then has 2 O at 1.42 to 1.48 Å, while 2 other O atoms move 1.3 to 1.7 Å towards the site, and 5 atoms have between them formed 3 O–O bonds of 1.42 to 1.51 Å. At a charge of −2 the defect has the trapped hole. 71% of its orbital is on one O, with 17% on another O nearby. The first O's bond to P, of 1.51 Å, lengthens by 0.05 Å, and its bond to Bi, of 2.26 Å, lengthens by 0.46 Å. The O moves 0.26 Å relative to those neighbours.", "Formation energy, not settled: 0.64 eV with the Fermi level in mid-gap (4.43 eV at the valence-band top and −7.35 eV at the conduction-band bottom), under the conditions of growth that favour the defect most, with a chemical potential, counted from the element at 0 K, of −2.95 eV for Bi, in equilibrium with O₂ gas at 1000 K and 1 bar and solid Bi₂P₄O₁₃ from the Materials Project. Under the conditions that favour it least, it costs 2.95 eV more. Where the energy is below zero, the defect would form until it had moved the Fermi level.", "At a charge of −2 the defect can capture an electron from the conduction-band bottom, which frees 3.80 eV. Its luminescence isn't settled, since its levels aren't, so these numbers are only for information. The atoms then move, by 6.2 amu^½ Å in mass-weighted distance, and give 1.41 eV to phonons, so the emission peaks at 2.39 eV. Of that relaxation, 0.35 eV is the correction for the cell's size, mostly for the ions' polarisation beyond it. The motion and its forces are only those within the cell. By the forces that set off that motion, the phonons' mean energy is 71 meV, and so the Huang–Rhys factor is 20. That makes the band 0.75 eV wide at half its height in the cold, and 0.80 eV at 300 K. The two states' parabolas cross 1.0 eV up, which is the classical barrier to capture without light. Any error in HSE06's gap passes into these energies.", "At a charge of +3 and −1 at least one starting structure didn't settle, or rearranged the whole cell, and is left out. At a charge of −1 or above, the vacancy's holes can bond the anions around it in many ways. So further starting structures brought those anions together, or moved one towards the empty site. The most promising new structures, if any, were also relaxed in r²SCAN, and count where it finds them clearly lower. A still lower one isn't ruled out.", "These further numbers aren't settled. Another state at a charge of +3 isn't counted, since the whole cell rearranged. A state at a charge of +2 isn't counted, since this method can't put a further, loosely held hole on the same footing as the trapped first one. If they are counted, then by r²SCAN's own states, at +3, +2, +1, 0, −1, −2 and −3, without the trapped one, (+3/−1) lies 1.02 eV above the valence-band top, and the metastable (+3/+2) lies 2.44 eV below the conduction-band bottom. A carrier in a wide orbital is counted from its band edge there, and moves with it from r²SCAN to HSE06. The energy of so spread a hole depends on the cell. At its one k-point, the perfect crystal's highest filled level lies 0.15 eV below the valence-band top.", "The remaining notes are on the crystal's structure and ground state.", "Without spin–orbit coupling, a wide gap in r²SCAN of an oxide of Bi is typically within about 10% of the measured edge of absorption."], "on_the_method": {"known_error": "This sort of defect wasn't checked systematically, but donors' levels deeper than 0.1 eV were 0.4 eV from measured ones on average, and anion vacancies' 0.6 eV; formation energies were 0.5 eV off for Schottky and Frenkel pairs, nearly all in halides, and a like calculation of neutral oxygen vacancies was 0.8 eV off."}}, "run_times": {"this_property": ["Our DFT code, r²SCAN single point (24 atoms, 36 k-points): 11 s on 4 vCPUs (AMD EPYC).", "Our DFT code, HSE06 single point with band energies (24 atoms, 3×3×3 k-mesh, bands at 4 k-points): 81 s on 16 vCPUs (Intel Xeon).", "Our DFT code, r²SCAN single point with band energies (24 atoms, 72 k-points, bands at 4 k-points): 9 s on 16 vCPUs (Intel Xeon).", "Our DFT code, r²SCAN DFPT Γ-point phonons, permittivity and Born charges with their ground state (24 atoms, 36 k-points, further k-points of its own for the field's response): 58 s on 16 vCPUs (AMD EPYC).", "pydefect, finite-size charge corrections, 73 runs: 2 to 6 s each on 4 vCPUs, summing to 3.5 min.", "Its runs, timed or not, include those on the perfect crystal, and any on an element, but not those behind its hull of competing phases."]}}